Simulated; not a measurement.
{"formula": "Ba2YMn2F11", "space_group": "P3_2", "property": "electric field gradients and quadrupole couplings", "method": {"name": "r²SCAN+U (U = 1.7 eV on Mn)", "program": "dft", "known_error": "In our tests on 74 crystals, none a known magnet or with a U, 83 quadrupole couplings lay typically 10% from the measured ones, but small ones can be far off, and in four salts with nearly degenerate d orbitals Fe's Mössbauer splittings were mostly 1.6 to 3 times too large."}, "notes": ["The gradients are for atoms at rest. Vzz is the tensor's principal value of largest size. A coupling is the size of eQVzz/h, for the isotope's tabulated quadrupole moment Q (Stone, IAEA, INDC(NDS)-0833, 2021). A site's number counts its element's sites in the structure's order.", "The gradients are those of the magnetic state, whose order, uneven filling of the orbitals or slight distortion can give a site a gradient or an asymmetry that the structure's symmetry forbids. Where it makes a site's atoms differ, the largest is given. An NQR line leaves out the hyperfine field of that order, which would split it.", "The remaining notes are on the crystal's structure and ground state.", "In our tests on five chlorides and bromides, the gap in r²SCAN with a U was up to 1.5 eV too narrow. We have tested no fluoride, whose gap may be several eV too narrow.", "r²SCAN+U can choose the wrong magnetic order, or give one to a crystal that really has none."], "caution": "Some of these results are doubtful; see the notes after them.", "structure": {"cell": {"a": 7.866, "c": 13.421}, "sites": [["Ba", "3a", 0.0183, 0.1498, 0], ["Ba", "3a", 0.211, 0.4985, 0.5311], ["Y", "3a", 0.566, 0.2212, 0.0924], ["Mn", "3a", 0.0648, 0.7307, 0.098], ["Mn", "3a", 0.3999, 0.0478, 0.5876], ["F", "3a", -0.0069, 0.6486, 0.7296], ["F", "3a", 0.0946, 0.6516, 0.2434], ["F", "3a", 0.1754, 0.3144, 0.1978], ["F", "3a", 0.1179, 0.0547, 0.8163], ["F", "3a", 0.2706, 0.6693, 0.0469], ["F", "3a", 0.2868, 0.0426, 0.0143], ["F", "3a", 0.2791, 0.2199, 0.6231], ["F", "3a", 0.3762, -0.0062, 0.1953], ["F", "3a", 0.5004, 0.1079, 0.4324], ["F", "3a", 0.4941, 0.0761, 0.7389], ["F", "3a", 0.6457, 0.3054, 0.9208]], "relaxed_in": "r²SCAN+U (U = 1.7 eV on Mn)", "starting_structure": "a calculated one from the Materials Project"}, "values": {"sites": {"Ba1": {"Vzz_1e21_V_per_m2": 11.8, "asymmetry": 0.37, "isotope": "137Ba", "quadrupole_coupling_size_MHz": 67.3, "highest_NQR_line_MHz": 34.4}, "Ba2": {"Vzz_1e21_V_per_m2": -8.99, "asymmetry": 0.29, "isotope": "137Ba", "quadrupole_coupling_size_MHz": 51.3, "highest_NQR_line_MHz": 26.0}, "Y": {"Vzz_1e21_V_per_m2": -9.32, "asymmetry": 0.39}, "Mn1": {"Vzz_1e21_V_per_m2": 7.81, "asymmetry": 0.66, "Vzz_axis": "at right angles to c", "isotope": "55Mn", "quadrupole_coupling_size_MHz": 62.3, "highest_NQR_line_MHz": 17.5}, "Mn2": {"Vzz_1e21_V_per_m2": 5.89, "asymmetry": 0.4, "Vzz_axis": "at 83° to its shortest bond (to F)", "isotope": "55Mn", "quadrupole_coupling_size_MHz": 47.0, "highest_NQR_line_MHz": 13.7}, "F1": {"Vzz_1e21_V_per_m2": 1.99, "asymmetry": 0.59}, "F2": {"Vzz_1e21_V_per_m2": 3.26, "asymmetry": 0.86}, "F3": {"Vzz_1e21_V_per_m2": 4.2, "asymmetry": 0.09}, "F4": {"Vzz_1e21_V_per_m2": 3.32, "asymmetry": 0.21}, "F5": {"Vzz_1e21_V_per_m2": 3.69, "asymmetry": 0.74}, "F6": {"Vzz_1e21_V_per_m2": -2.38, "asymmetry": 0.72}, "F7": {"Vzz_1e21_V_per_m2": 5.19, "asymmetry": 0.53}, "F8": {"Vzz_1e21_V_per_m2": -1.86, "asymmetry": 0.37}, "F9": {"Vzz_1e21_V_per_m2": -2.28, "asymmetry": 0.7}, "F10": {"Vzz_1e21_V_per_m2": 3.11, "asymmetry": 0.95}, "F11": {"Vzz_1e21_V_per_m2": -5.3, "asymmetry": 0.49}}}, "ground_state": {"method": "r²SCAN+U", "program": "dft", "energy_above_hull_meV_per_atom": 62, "magnetic_order": "ferrimagnetic"}, "notes_on_the_results": {"notes": ["By Löwdin's projections, Mn1's d orbitals hold 5.19 electrons, and dxy + dx²−y² − (dxz + dyz)/2 − dz² is +0.05, with z along the axis of Vzz; Mn2's d orbitals hold 5.19 electrons, and dxy + dx²−y² − (dxz + dyz)/2 − dz² is +0.04, with z along the axis of Vzz. These counts move charge from anions to cations, so they compare only between sites with like neighbours, and to about 0.03 electron. A positive imbalance makes Vzz more positive, but uneven p orbitals, which aren't counted, often outweigh it.", "Where the asymmetry is near 1, Vzz's sign and axis say little.", "The remaining notes are on the crystal's structure and ground state.", "The crystal's relaxation moved far from the starting structure.", "Its opposed Mn moments are equal, as in an antiferromagnet, and it counts as ferrimagnetic only because no symmetry relates their sites."]}, "run_times": {"this_property": ["r²SCAN+U single point with electric field gradients (48 atoms, 72 k-points, spin-polarised): 82 s on 16 vCPUs (AMD EPYC).", "r²SCAN+U single point (48 atoms, 72 k-points, spin-polarised): 3.5 min on 16 vCPUs (Intel Xeon).", "Together these used 78 vCPU-minutes."]}}